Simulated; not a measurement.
{"material": "amorphous Al₄₈Si₃₆P₁₆ oxide", "family": "silicate glasses and oxynitrides", "design": {"base": "Al", "second": "P", "second_percent": 16, "third": "Si", "third_percent": 36, "fourth": null, "fourth_percent": 0, "nitrogen": 0}, "nominal_atomic_percent": {"Al": 16.9, "O": 64.79, "P": 5.63, "Si": 12.68}, "method": "One cell of this glass, which learned potentials quenched from the melt and DFT then relaxed. One cell's values scatter about the glass's. Springs kept the hot anions from pairing. So fast a quench leaves more disorder than a real glass has, and the composition may really crystallise or unmix. VASP then calculated the cells in r²SCAN+rVV10 at one k-point, without spin. A cell counts as relaxed if no force is over 0.15 eV/Å. A learned potential proposes how the ions follow a strain or a field, and directions in which it slides are pinned. That can leave one cell's modulus a fifth too high. The moduli are Voigt's averages, an upper bound. Neighbours are counted within 1.32 times the cation's usual distance to its three nearest anions, and their means are over the cations. The mean bond length averages each kind of bond's median. The formation energy is from the elements' crystals and molecules, whose runs had their own cutoff and k-meshes, with no correction. The electrons' responses are plain r²SCAN's. The spectrum is of independent electrons on a finer mesh, with the empty bands raised by HSE06's shift. Tauc's line is fitted where α is 30,000 to 200,000 per cm, and no gap is given where it ends well below the cells' lowest transitions. The index is at 633 nm, from ε∞ in a finite field, with that spectrum's dispersion.", "check_against_measurements": {"summary": "Against measurements on dense films and bulk glasses of oxides and oxynitrides, this method's mean error, and its root-mean-square error in a change, were: density 1% low and 5% (45 cases); Young's modulus 18% low and 21% (29 cases); index 1% high and 3% (34 cases); dielectric constant κ 3% low and 37% (76 cases); Tauc gap 13% low and 23% (31 cases, and 1 with no value). Over amorphous materials of all sorts, they were 1% high and 2% for 50 bond lengths, and 1% high and 13% for 53 coordination numbers. No formation energy or thermal conductivity was compared.", "properties": {"density": {"bar": "met", "least_change_taken_as_resolved": "12%"}, "Young's modulus": {"bar": "missed, with an error in a change of 21% (23% among films), against a bar of 11% and 64% for predicting no change", "least_change_taken_as_resolved": "26%"}, "refractive index": {"bar": "missed, with an error in a change of 4.1% among films, against a bar of 3.5% and 19% for predicting no change", "least_change_taken_as_resolved": "7%"}, "dielectric constant κ": {"bar": "missed, with an error in a change of 37% (45% among films), against a bar of 15% and 90% for predicting no change", "least_change_taken_as_resolved": "57%"}, "Tauc gap": {"bar": "missed, with an error in a change of 23%, against a bar of 9% and 39% for predicting no change", "least_change_taken_as_resolved": "26%"}, "mean bond length": {"bar": "missed, with an error in a change of 2.7% among films, against a bar of 2% and 22% for predicting no change", "least_change_taken_as_resolved": "4%"}, "mean coordination number": {"bar": "missed, with an error in a change of 13% (15% among films), against a bar of 10% and 69% for predicting no change", "least_change_taken_as_resolved": "17%"}}}, "atoms_in_the_cell": {"Al": 16, "O": 63, "P": 6, "Si": 12}, "density_g_per_cm3": 2.569, "youngs_modulus_gpa": 81.896, "mean_coordination": 4.088, "mean_bond_length_angstrom": 1.678, "formation_energy_ev_per_atom": -2.952, "bulk_modulus_gpa": 50.944, "shear_modulus_gpa": 33.235, "failures": [], "structure_from_the_learned_potential": {"cubic_cell_side_angstrom": 10.831, "positions_angstrom": {"Al": [[6.901, 10.031, 5.939], [2.935, 0.634, 9.853], [8.831, 2.431, 7.377], [10.373, 6.773, 0.438], [6.011, 7.878, 8.417], [4.521, 10.542, 7.372], [8.263, 0.56, 3.0], [2.439, 4.225, 2.764], [2.358, 5.766, 8.415], [8.679, 8.833, 10.145], [8.99, 5.34, 5.952], [6.575, 4.092, 5.58], [3.717, 5.905, 5.47], [1.315, 5.094, 5.521], [3.977, 10.701, 2.175], [5.47, 2.192, 9.312]], "O": [[8.776, 7.32, 3.412], [2.158, 7.751, 3.093], [9.238, 9.901, 8.839], [2.657, 5.086, 4.337], [3.447, 7.868, 0.646], [2.327, 7.346, 9.224], [3.353, 1.085, 0.722], [1.252, 4.559, 8.935], [1.504, 1.089, 6.085], [4.637, 8.286, 9.39], [8.267, 2.592, 8.966], [4.511, 9.089, 3.12], [7.56, 7.696, 9.291], [5.92, 9.356, 7.415], [1.76, 1.773, 9.253], [8.644, 5.079, 9.562], [8.332, 9.65, 2.836], [4.701, 0.838, 3.451], [7.484, 5.585, 4.865], [6.406, 8.807, 4.798], [10.44, 2.357, 5.075], [9.872, 1.187, 2.913], [8.687, 0.717, 7.0], [9.84, 7.341, 9.683], [8.174, 3.753, 6.369], [9.199, 3.647, 3.162], [6.001, 7.086, 3.162], [10.514, 5.378, 5.235], [8.934, 6.42, 7.286], [2.107, 3.387, 0.354], [6.163, 6.195, 7.959], [10.482, 3.116, 10.263], [2.245, 10.32, 2.521], [2.547, 5.587, 1.708], [4.681, 3.075, 10.552], [2.662, 9.718, 9.943], [5.034, 4.889, 6.155], [5.445, 0.473, 6.022], [3.913, 5.116, 8.668], [0.034, 10.077, 7.042], [4.339, 0.866, 8.7], [7.498, 5.337, 2.213], [1.632, 3.484, 6.159], [5.854, 3.396, 8.043], [7.273, 0.531, 4.496], [9.256, 8.124, 1.094], [10.601, 2.457, 7.451], [6.515, 1.042, 10.128], [0.982, 7.534, 0.795], [0.994, 3.255, 3.058], [3.775, 3.229, 2.301], [5.992, 2.805, 4.676], [9.957, 5.354, 1.264], [1.428, 9.494, 4.941], [5.322, 10.351, 0.976], [4.377, 7.432, 5.017], [8.251, 3.413, 0.669], [7.218, 0.992, 1.687], [7.606, 9.873, 0.165], [10.697, 8.933, 3.006], [8.507, 9.284, 6.445], [2.346, 6.063, 6.633], [2.882, 9.981, 7.064]], "P": [[0.649, 2.361, 6.22], [5.261, 8.192, 4.021], [9.292, 8.546, 2.597], [9.342, 10.186, 7.355], [6.626, 0.163, 0.531], [3.235, 8.302, 9.992]], "Si": [[1.219, 3.202, 9.833], [5.233, 4.878, 7.87], [8.678, 6.501, 8.834], [8.775, 4.418, 1.809], [3.553, 2.747, 0.802], [1.511, 9.205, 3.356], [5.74, 1.24, 4.551], [10.433, 2.604, 3.42], [2.291, 7.117, 1.595], [1.516, 10.297, 6.314], [8.948, 3.527, 10.047], [7.421, 6.357, 3.42]]}}, "structure_relaxed_by_dft": {"cubic_cell_side_angstrom": 10.825, "positions_angstrom": {"Al": [[6.899, 10.031, 5.936], [2.93, 0.633, 9.846], [8.827, 2.431, 7.373], [10.37, 6.768, 0.437], [6.011, 7.88, 8.414], [4.525, 10.542, 7.368], [8.255, 0.562, 3.001], [2.439, 4.227, 2.77], [2.347, 5.768, 8.417], [8.679, 8.826, 10.143], [8.986, 5.339, 5.942], [6.577, 4.094, 5.582], [3.718, 5.907, 5.472], [1.321, 5.101, 5.515], [3.973, 10.692, 2.172], [5.475, 2.186, 9.308]], "O": [[8.765, 7.32, 3.407], [2.164, 7.741, 3.098], [9.235, 9.881, 8.828], [2.662, 5.091, 4.336], [3.448, 7.87, 0.64], [2.323, 7.343, 9.226], [3.35, 1.083, 0.717], [1.232, 4.565, 8.931], [1.495, 1.092, 6.107], [4.626, 8.282, 9.372], [8.255, 2.578, 8.962], [4.498, 9.088, 3.12], [7.559, 7.691, 9.285], [5.924, 9.36, 7.414], [1.75, 1.767, 9.241], [8.625, 5.067, 9.558], [8.346, 9.652, 2.836], [4.695, 0.835, 3.448], [7.479, 5.581, 4.863], [6.392, 8.82, 4.792], [10.447, 2.352, 5.068], [9.864, 1.189, 2.902], [8.705, 0.716, 6.999], [9.843, 7.326, 9.676], [8.173, 3.755, 6.367], [9.188, 3.649, 3.17], [5.995, 7.094, 3.161], [10.512, 5.37, 5.229], [8.926, 6.412, 7.28], [2.113, 3.386, 0.34], [6.147, 6.197, 7.957], [10.47, 3.106, 10.264], [2.238, 10.306, 2.488], [2.568, 5.581, 1.704], [4.693, 3.069, 10.552], [2.66, 9.712, 9.942], [5.032, 4.886, 6.153], [5.441, 0.479, 6.022], [3.895, 5.101, 8.661], [0.036, 10.056, 7.037], [4.334, 0.867, 8.699], [7.484, 5.336, 2.209], [1.638, 3.487, 6.142], [5.848, 3.392, 8.04], [7.27, 0.532, 4.496], [9.259, 8.123, 1.092], [10.596, 2.484, 7.443], [6.505, 1.026, 10.125], [0.985, 7.524, 0.805], [0.993, 3.26, 3.047], [3.767, 3.222, 2.307], [5.999, 2.809, 4.67], [9.942, 5.356, 1.269], [1.427, 9.512, 4.927], [5.316, 10.338, 0.973], [4.374, 7.43, 5.01], [8.242, 3.403, 0.676], [7.209, 0.98, 1.685], [7.602, 9.859, 0.169], [10.693, 8.902, 3.012], [8.504, 9.281, 6.432], [2.347, 6.065, 6.636], [2.888, 9.973, 7.061]], "P": [[0.652, 2.369, 6.217], [5.254, 8.197, 4.019], [9.29, 8.541, 2.594], [9.341, 10.173, 7.349], [6.622, 0.151, 0.532], [3.234, 8.301, 9.983]], "Si": [[1.209, 3.198, 9.823], [5.223, 4.874, 7.87], [8.672, 6.491, 8.831], [8.762, 4.415, 1.811], [3.556, 2.745, 0.803], [1.51, 9.198, 3.346], [5.733, 1.244, 4.549], [10.428, 2.605, 3.415], [2.302, 7.111, 1.596], [1.515, 10.291, 6.314], [8.933, 3.515, 10.044], [7.411, 6.357, 3.417]]}}, "run_times": ["melt and quench on the learned potential PET-MAD-S 1.6 (with VASP's single points, to correct its pressure), 6 runs (97 to 99 atoms): 7,129 to 7,896 s each on 4 vCPUs (AMD EPYC).", "r²SCAN+rVV10 relaxation in VASP, 6 runs (97 to 99 atoms): 225 to 375 s each on 16 vCPUs (AMD EPYC, Intel Xeon).", "r²SCAN response to a field in VASP, 4 runs (97 to 99 atoms): 854 to 1,425 s each on 16 vCPUs (AMD EPYC, Intel Xeon).", "r²SCAN response to a field in VASP (again, by damped steps, as the Born charges had missed their sum rule), with no result: 2,753 s on 16 vCPUs (AMD EPYC).", "r²SCAN+rVV10 force constants in VASP, 4 runs (97 to 99 atoms): 563 to 688 s each on 16 vCPUs (AMD EPYC).", "r²SCAN+rVV10 elastic constants in VASP, 6 runs (97 to 99 atoms): 648 to 1,205 s each on 16 vCPUs (AMD EPYC, Intel Xeon).", "HSE06 levels in VASP, 4 runs (97 to 99 atoms): 104 to 524 s each on 16 vCPUs (AMD EPYC).", "r²SCAN optical spectrum in VASP, 4 runs (97 to 99 atoms): 516 to 707 s each on 16 vCPUs (AMD EPYC).", "r²SCAN response to a field in VASP (again, by damped steps, as the Born charges had missed their sum rule) (97 atoms): 1,667 s on 16 vCPUs (AMD EPYC)."]}